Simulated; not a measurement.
{"formula": "K4P2S6·4H2O", "space_group": "P2_1/c", "property": "infrared spectrum", "method": {"name": "r²SCAN, from the harmonic vibrations at Γ and the Born charges", "program": "dft", "known_error": "In our tests of r²SCAN on 200 measured infrared and Raman lines of 41 crystals, half of the frequencies were within 1.6% and nine in ten within 7%, soft ones worst, but no intensity was compared with a measurement."}, "notes": ["By symmetry, the optical modes are 36Ag + 36Bg, seen in Raman spectra alone; and 35Au + 34Bu, seen in infrared spectra alone.", "Only a few kinds of bond are examined in naming a mode's motion, so it may also stretch others.", "The lines are at their harmonic, transverse frequencies. Stability away from Γ wasn't calculated. Intensities are areas, averaged over directions and for a mole of the formula as it's written. A relative one has the largest as 100, and is null where symmetry forbids the line. Brackets give the direction of the field that is absorbed. Only the main shares of the kinetic energy are given.", "Harmonic stretches of bonds to H lie several per cent above the real ones.", "The remaining notes are on the crystal's structure and ground state.", "The gap in r²SCAN is typically 20 to 30% too narrow, by our tests."], "structure": {"cell": {"a": 7.919, "b": 11.332, "c": 11.64, "beta": 129.11}, "sites": [["K", "4e", -0.0002, 0.2255, 0.4003], ["K", "4e", 0.4806, 0.6514, 0.5303], ["H", "4e", 0.087, 0.004, 0.9153], ["H", "4e", 0.1351, 0.0128, 0.71], ["H", "4e", 0.2312, 0.0536, 0.0765], ["H", "4e", 0.3289, 0.5132, 0.2129], ["P", "4e", 0.3583, 0.5348, 0.8865], ["O", "4e", 0.2165, 0.0517, 0.9865], ["O", "4e", 0.2669, 0.5359, 0.26], ["S", "4e", 0.1603, 0.6236, 0.9109], ["S", "4e", 0.2108, 0.1105, 0.2563], ["S", "4e", 0.4869, 0.6445, 0.8225]], "relaxed_in": "r²SCAN", "starting_structure": "a calculated one from the Materials Project"}, "values": {"infrared_active_lines": 69, "strongest_line_cm-1": 3491, "its_intensity_km_per_mol": 4774, "total_intensity_km_per_mol": 16482, "highest_polar_longitudinal_frequency_cm-1": 3610, "lines": [{"frequency_cm-1": 46, "symmetry": "Au (∥ b)", "relative_intensity": 0, "raman_active": false, "kinetic_energy": "S 39%, K 30%, O 15%"}, {"frequency_cm-1": 49, "symmetry": "Ag", "relative_intensity": null, "raman_active": true, "kinetic_energy": "S 49%, K 45%"}, {"frequency_cm-1": 55, "symmetry": "Bg", "relative_intensity": null, "raman_active": true, "kinetic_energy": "K 46%, S 38%"}, {"frequency_cm-1": 58, "symmetry": "Bu (⊥ b)", "relative_intensity": 0, "raman_active": false, "kinetic_energy": "K 57%, S 19%, O 16%"}, {"frequency_cm-1": 63, "symmetry": "Au (∥ b)", "relative_intensity": 0, "raman_active": false, "kinetic_energy": "S 61%, P 21%", "motion": "shifts P₂S₆ groups"}, {"frequency_cm-1": 63, "symmetry": "Ag", "relative_intensity": null, "raman_active": true, "kinetic_energy": "K 57%, S 30%"}, {"frequency_cm-1": 69, "symmetry": "Au (∥ b)", "relative_intensity": 0, "raman_active": false, "kinetic_energy": "K 60%, S 20%"}, {"frequency_cm-1": 70, "symmetry": "Bg", "relative_intensity": null, "raman_active": true, "kinetic_energy": "S 55%, K 28%", "motion": "turns P₂S₆ groups"}, {"frequency_cm-1": 74, "symmetry": "Ag", "relative_intensity": null, "raman_active": true, "kinetic_energy": "K 41%, S 28%, O 26%"}, {"frequency_cm-1": 75, "symmetry": "Bu (⊥ b)", "relative_intensity": 0, "raman_active": false, "kinetic_energy": "S 52%, K 22%, P 20%", "motion": "shifts P₂S₆ groups"}, {"frequency_cm-1": 77, "symmetry": "Au (∥ b)", "relative_intensity": 0, "raman_active": false, "kinetic_energy": "K 65%"}, {"frequency_cm-1": 79, "symmetry": "Bg", "relative_intensity": null, "raman_active": true, "kinetic_energy": "S 57%, K 24%", "motion": "turns P₂S₆ groups"}, {"frequency_cm-1": 80, "symmetry": "Bg", "relative_intensity": null, "raman_active": true, "kinetic_energy": "K 66%, S 19%"}, {"frequency_cm-1": 81, "symmetry": "Ag", "relative_intensity": null, "raman_active": true, "kinetic_energy": "S 67%, K 20%", "motion": "turns P₂S₆ groups"}, {"frequency_cm-1": 88, "symmetry": "Bu (⊥ b)", "relative_intensity": 0, "raman_active": false, "kinetic_energy": "K 69%, S 24%"}, {"frequency_cm-1": 88, "symmetry": "Au (∥ b)", "relative_intensity": 0, "raman_active": false, "kinetic_energy": "K 51%, S 42%"}, {"frequency_cm-1": 94, "symmetry": "Au (∥ b)", "relative_intensity": 0, "raman_active": false, "kinetic_energy": "K 46%, S 32%"}, {"frequency_cm-1": 94, "symmetry": "Bu (⊥ b)", "relative_intensity": 2, "raman_active": false, "kinetic_energy": "K 64%, S 22%"}, {"frequency_cm-1": 95, "symmetry": "Ag", "relative_intensity": null, "raman_active": true, "kinetic_energy": "K 62%, S 23%"}, {"frequency_cm-1": 96, "symmetry": "Bg", "relative_intensity": null, "raman_active": true, "kinetic_energy": "K 88%"}, {"frequency_cm-1": 99, "symmetry": "Bu (⊥ b)", "relative_intensity": 1, "raman_active": false, "kinetic_energy": "K 73%"}, {"frequency_cm-1": 99, "symmetry": "Au (∥ b)", "relative_intensity": 0, "raman_active": false, "kinetic_energy": "K 88%"}, {"frequency_cm-1": 99, "symmetry": "Ag", "relative_intensity": null, "raman_active": true, "kinetic_energy": "K 83%"}, {"frequency_cm-1": 101, "symmetry": "Bg", "relative_intensity": null, "raman_active": true, "kinetic_energy": "S 50%, K 36%"}, {"frequency_cm-1": 105, "symmetry": "Ag", "relative_intensity": null, "raman_active": true, "kinetic_energy": "K 89%"}, {"frequency_cm-1": 106, "symmetry": "Bu (⊥ b)", "relative_intensity": 3, "raman_active": false, "kinetic_energy": "K 57%, S 27%"}, {"frequency_cm-1": 110, "symmetry": "Bg", "relative_intensity": null, "raman_active": true, "kinetic_energy": "K 82%"}, {"frequency_cm-1": 111, "symmetry": "Bu (⊥ b)", "relative_intensity": 0, "raman_active": false, "kinetic_energy": "S 54%, K 31%"}, {"frequency_cm-1": 112, "symmetry": "Ag", "relative_intensity": null, "raman_active": true, "kinetic_energy": "S 41%, K 39%, O 16%"}, {"frequency_cm-1": 114, "symmetry": "Bu (⊥ b)", "relative_intensity": 0, "raman_active": false, "kinetic_energy": "S 44%, O 26%, K 24%"}, {"frequency_cm-1": 115, "symmetry": "Bg", "relative_intensity": null, "raman_active": true, "kinetic_energy": "K 75%, S 19%"}, {"frequency_cm-1": 125, "symmetry": "Au (∥ b)", "relative_intensity": 0, "raman_active": false, "kinetic_energy": "S 50%, K 40%"}, {"frequency_cm-1": 125, "symmetry": "Bu (⊥ b)", "relative_intensity": 0, "raman_active": false, "kinetic_energy": "S 61%, K 30%", "motion": "bends P₂S₆ groups"}, {"frequency_cm-1": 126, "symmetry": "Au (∥ b)", "relative_intensity": 0, "raman_active": false, "kinetic_energy": "S 66%, K 23%", "motion": "bends P₂S₆ groups"}, {"frequency_cm-1": 130, "symmetry": "Ag", "relative_intensity": null, "raman_active": true, "kinetic_energy": "K 65%, O 17%, S 16%"}, {"frequency_cm-1": 133, "symmetry": "Au (∥ b)", "relative_intensity": 0, "raman_active": false, "kinetic_energy": "S 60%, O 22%", "motion": "bends P₂S₆ groups"}, {"frequency_cm-1": 135, "symmetry": "Au (∥ b)", "relative_intensity": 2, "raman_active": false, "kinetic_energy": "K 73%, S 16%"}, {"frequency_cm-1": 140, "symmetry": "Bg", "relative_intensity": null, "raman_active": true, "kinetic_energy": "K 51%, O 40%"}, {"frequency_cm-1": 144, "symmetry": "Bu (⊥ b)", "relative_intensity": 0, "raman_active": false, "kinetic_energy": "S 63%, K 23%", "motion": "bends P₂S₆ groups"}, {"frequency_cm-1": 146, "symmetry": "Bg", "relative_intensity": null, "raman_active": true, "kinetic_energy": "O 49%, S 39%"}, {"frequency_cm-1": 148, "symmetry": "Ag", "relative_intensity": null, "raman_active": true, "kinetic_energy": "O 51%, S 36%", "motion": "shifts H₂O groups"}, {"frequency_cm-1": 153, "symmetry": "Ag", "relative_intensity": null, "raman_active": true, "kinetic_energy": "O 73%", "motion": "shifts H₂O groups"}, {"frequency_cm-1": 154, "symmetry": "Au (∥ b)", "relative_intensity": 0, "raman_active": false, "kinetic_energy": "O 71%, S 16%", "motion": "shifts H₂O groups"}, {"frequency_cm-1": 156, "symmetry": "Bg", "relative_intensity": null, "raman_active": true, "kinetic_energy": "O 44%, K 32%, S 21%"}, {"frequency_cm-1": 158, "symmetry": "Bu (⊥ b)", "relative_intensity": 0, "raman_active": false, "kinetic_energy": "O 70%, K 21%", "motion": "shifts H₂O groups"}, {"frequency_cm-1": 159, "symmetry": "Bg", "relative_intensity": null, "raman_active": true, "kinetic_energy": "O 59%, S 28%", "motion": "shifts H₂O groups"}, {"frequency_cm-1": 161, "symmetry": "Ag", "relative_intensity": null, "raman_active": true, "kinetic_energy": "O 47%, S 36%"}, {"frequency_cm-1": 166, "symmetry": "Bg", "relative_intensity": null, "raman_active": true, "kinetic_energy": "S 45%, O 37%"}, {"frequency_cm-1": 170, "symmetry": "Ag", "relative_intensity": null, "raman_active": true, "kinetic_energy": "O 42%, S 25%, K 25%"}, {"frequency_cm-1": 171, "symmetry": "Au (∥ b)", "relative_intensity": 0, "raman_active": false, "kinetic_energy": "O 68%", "motion": "shifts H₂O groups"}, {"frequency_cm-1": 174, "symmetry": "Ag", "relative_intensity": null, "raman_active": true, "kinetic_energy": "S 71%", "motion": "bends P₂S₆ groups"}, {"frequency_cm-1": 174, "symmetry": "Bu (⊥ b)", "relative_intensity": 0, "raman_active": false, "kinetic_energy": "O 70%", "motion": "shifts H₂O groups"}, {"frequency_cm-1": 177, "symmetry": "Bg", "relative_intensity": null, "raman_active": true, "kinetic_energy": "S 60%, O 29%", "motion": "bends P₂S₆ groups"}, {"frequency_cm-1": 187, "symmetry": "Au (∥ b)", "relative_intensity": 0, "raman_active": false, "kinetic_energy": "O 61%", "motion": "shifts H₂O groups"}, {"frequency_cm-1": 190, "symmetry": "Bg", "relative_intensity": null, "raman_active": true, "kinetic_energy": "O 45%, S 41%"}, {"frequency_cm-1": 190, "symmetry": "Ag", "relative_intensity": null, "raman_active": true, "kinetic_energy": "O 50%, S 35%", "motion": "shifts H₂O groups"}, {"frequency_cm-1": 192, "symmetry": "Bu (⊥ b)", "relative_intensity": 0, "raman_active": false, "kinetic_energy": "O 56%, K 19%, S 15%", "motion": "shifts H₂O groups"}, {"frequency_cm-1": 194, "symmetry": "Bu (⊥ b)", "relative_intensity": 0, "raman_active": false, "kinetic_energy": "O 66%", "motion": "shifts H₂O groups"}, {"frequency_cm-1": 199, "symmetry": "Au (∥ b)", "relative_intensity": 0, "raman_active": false, "kinetic_energy": "O 62%, S 21%", "motion": "shifts H₂O groups"}, {"frequency_cm-1": 200, "symmetry": "Ag", "relative_intensity": null, "raman_active": true, "kinetic_energy": "O 61%, K 23%", "motion": "shifts H₂O groups"}, {"frequency_cm-1": 201, "symmetry": "Au (∥ b)", "relative_intensity": 0, "raman_active": false, "kinetic_energy": "O 53%, S 23%", "motion": "shifts H₂O groups"}, {"frequency_cm-1": 202, "symmetry": "Bu (⊥ b)", "relative_intensity": 1, "raman_active": false, "kinetic_energy": "O 61%, S 21%", "motion": "shifts H₂O groups"}, {"frequency_cm-1": 203, "symmetry": "Bg", "relative_intensity": null, "raman_active": true, "kinetic_energy": "O 67%, K 22%", "motion": "shifts H₂O groups"}, {"frequency_cm-1": 204, "symmetry": "Au (∥ b)", "relative_intensity": 0, "raman_active": false, "kinetic_energy": "O 55%, S 27%", "motion": "shifts H₂O groups"}, {"frequency_cm-1": 209, "symmetry": "Bu (⊥ b)", "relative_intensity": 0, "raman_active": false, "kinetic_energy": "O 52%, S 27%", "motion": "shifts H₂O groups"}, {"frequency_cm-1": 213, "symmetry": "Ag", "relative_intensity": null, "raman_active": true, "kinetic_energy": "O 47%, S 39%"}, {"frequency_cm-1": 213, "symmetry": "Bg", "relative_intensity": null, "raman_active": true, "kinetic_energy": "O 50%, S 36%", "motion": "shifts H₂O groups"}, {"frequency_cm-1": 229, "symmetry": "Ag", "relative_intensity": null, "raman_active": true, "kinetic_energy": "O 48%, S 38%"}, {"frequency_cm-1": 233, "symmetry": "Bu (⊥ b)", "relative_intensity": 0, "raman_active": false, "kinetic_energy": "S 73%, O 18%", "motion": "bends P₂S₆ groups"}, {"frequency_cm-1": 234, "symmetry": "Bg", "relative_intensity": null, "raman_active": true, "kinetic_energy": "S 39%, O 39%"}, {"frequency_cm-1": 237, "symmetry": "Au (∥ b)", "relative_intensity": 0, "raman_active": false, "kinetic_energy": "S 69%, O 20%", "motion": "bends P₂S₆ groups"}, {"frequency_cm-1": 254, "symmetry": "Ag", "relative_intensity": null, "raman_active": true, "kinetic_energy": "S 77%, P 18%", "motion": "bends P₂S₆ groups"}, {"frequency_cm-1": 254, "symmetry": "Bg", "relative_intensity": null, "raman_active": true, "kinetic_energy": "S 78%, P 17%", "motion": "bends P₂S₆ groups"}, {"frequency_cm-1": 255, "symmetry": "Bu (⊥ b)", "relative_intensity": 0, "raman_active": false, "kinetic_energy": "S 75%, O 16%", "motion": "bends P₂S₆ groups"}, {"frequency_cm-1": 257, "symmetry": "Au (∥ b)", "relative_intensity": 0, "raman_active": false, "kinetic_energy": "S 71%, O 19%", "motion": "bends P₂S₆ groups"}, {"frequency_cm-1": 272, "symmetry": "Ag", "relative_intensity": null, "raman_active": true, "kinetic_energy": "S 78%", "motion": "bends P₂S₆ groups"}, {"frequency_cm-1": 274, "symmetry": "Bg", "relative_intensity": null, "raman_active": true, "kinetic_energy": "S 77%", "motion": "bends P₂S₆ groups"}, {"frequency_cm-1": 281, "symmetry": "Bu (⊥ b)", "relative_intensity": 4, "raman_active": false, "kinetic_energy": "P 52%, S 46%", "motion": "bends P₂S₆ groups"}, {"frequency_cm-1": 283, "symmetry": "Au (∥ b)", "relative_intensity": 0, "raman_active": false, "kinetic_energy": "P 50%, S 47%", "motion": "bends P₂S₆ groups"}, {"frequency_cm-1": 372, "symmetry": "Ag", "relative_intensity": null, "raman_active": true, "kinetic_energy": "S 74%, P 25%", "motion": "stretches P–P"}, {"frequency_cm-1": 372, "symmetry": "Bg", "relative_intensity": null, "raman_active": true, "kinetic_energy": "S 74%, P 25%", "motion": "stretches P–P"}, {"frequency_cm-1": 432, "symmetry": "Bu (⊥ b)", "relative_intensity": 3, "raman_active": false, "kinetic_energy": "S 77%, P 19%", "motion": "stretches P–S symmetrically"}, {"frequency_cm-1": 436, "symmetry": "Au (∥ b)", "relative_intensity": 0, "raman_active": false, "kinetic_energy": "S 76%, P 19%", "motion": "stretches P–S symmetrically"}, {"frequency_cm-1": 444, "symmetry": "Ag", "relative_intensity": null, "raman_active": true, "kinetic_energy": "H 96%", "motion": "turns H₂O groups"}, {"frequency_cm-1": 444, "symmetry": "Bg", "relative_intensity": null, "raman_active": true, "kinetic_energy": "H 96%", "motion": "turns H₂O groups"}, {"frequency_cm-1": 490, "symmetry": "Bu (⊥ b)", "relative_intensity": 2, "raman_active": false, "kinetic_energy": "H 86%", "motion": "turns H₂O groups"}, {"frequency_cm-1": 491, "symmetry": "Au (∥ b)", "relative_intensity": 2, "raman_active": false, "kinetic_energy": "H 93%", "motion": "turns H₂O groups"}, {"frequency_cm-1": 496, "symmetry": "Bg", "relative_intensity": null, "raman_active": true, "kinetic_energy": "H 76%", "motion": "turns H₂O groups"}, {"frequency_cm-1": 500, "symmetry": "Ag", "relative_intensity": null, "raman_active": true, "kinetic_energy": "H 81%", "motion": "turns H₂O groups"}, {"frequency_cm-1": 532, "symmetry": "Bu (⊥ b)", "relative_intensity": 7, "raman_active": false, "kinetic_energy": "H 78%", "motion": "turns H₂O groups"}, {"frequency_cm-1": 535, "symmetry": "Au (∥ b)", "relative_intensity": 0, "raman_active": false, "kinetic_energy": "H 76%", "motion": "turns H₂O groups"}, {"frequency_cm-1": 542, "symmetry": "Bu (⊥ b)", "relative_intensity": 6, "raman_active": false, "kinetic_energy": "H 92%", "motion": "turns H₂O groups"}, {"frequency_cm-1": 542, "symmetry": "Ag", "relative_intensity": null, "raman_active": true, "kinetic_energy": "P 69%, S 29%", "motion": "stretches P–S"}, {"frequency_cm-1": 544, "symmetry": "Bg", "relative_intensity": null, "raman_active": true, "kinetic_energy": "P 69%, S 29%", "motion": "stretches P–S symmetrically"}, {"frequency_cm-1": 546, "symmetry": "Au (∥ b)", "relative_intensity": 1, "raman_active": false, "kinetic_energy": "H 89%", "motion": "turns H₂O groups"}, {"frequency_cm-1": 552, "symmetry": "Ag", "relative_intensity": null, "raman_active": true, "kinetic_energy": "H 58%, P 25%", "motion": "turns H₂O groups"}, {"frequency_cm-1": 556, "symmetry": "Bg", "relative_intensity": null, "raman_active": true, "kinetic_energy": "H 58%, P 27%", "motion": "turns H₂O groups"}, {"frequency_cm-1": 564, "symmetry": "Ag", "relative_intensity": null, "raman_active": true, "kinetic_energy": "P 51%, S 26%, H 22%", "motion": "stretches P–S antisymmetrically"}, {"frequency_cm-1": 566, "symmetry": "Au (∥ b)", "relative_intensity": 7, "raman_active": false, "kinetic_energy": "P 41%, H 34%, S 23%", "motion": "stretches P–S antisymmetrically"}, {"frequency_cm-1": 572, "symmetry": "Bg", "relative_intensity": null, "raman_active": true, "kinetic_energy": "H 47%, P 33%, S 18%"}, {"frequency_cm-1": 575, "symmetry": "Bu (⊥ b)", "relative_intensity": 0, "raman_active": false, "kinetic_energy": "H 42%, P 35%, S 22%", "motion": "stretches P–S antisymmetrically"}, {"frequency_cm-1": 577, "symmetry": "Au (∥ b)", "relative_intensity": 0, "raman_active": false, "kinetic_energy": "P 58%, S 38%", "motion": "stretches P–S antisymmetrically"}, {"frequency_cm-1": 578, "symmetry": "Bu (⊥ b)", "relative_intensity": 18, "raman_active": false, "kinetic_energy": "P 58%, S 35%", "motion": "stretches P–S antisymmetrically"}, {"frequency_cm-1": 587, "symmetry": "Ag", "relative_intensity": null, "raman_active": true, "kinetic_energy": "H 44%, P 34%, S 20%"}, {"frequency_cm-1": 595, "symmetry": "Bg", "relative_intensity": null, "raman_active": true, "kinetic_energy": "P 44%, H 30%, S 25%", "motion": "stretches P–S antisymmetrically"}, {"frequency_cm-1": 645, "symmetry": "Ag", "relative_intensity": null, "raman_active": true, "kinetic_energy": "H 84%", "motion": "turns H₂O groups"}, {"frequency_cm-1": 651, "symmetry": "Bg", "relative_intensity": null, "raman_active": true, "kinetic_energy": "H 79%", "motion": "turns H₂O groups"}, {"frequency_cm-1": 670, "symmetry": "Au (∥ b)", "relative_intensity": 9, "raman_active": false, "kinetic_energy": "H 81%", "motion": "turns H₂O groups"}, {"frequency_cm-1": 682, "symmetry": "Bu (⊥ b)", "relative_intensity": 2, "raman_active": false, "kinetic_energy": "H 78%", "motion": "turns H₂O groups"}, {"frequency_cm-1": 699, "symmetry": "Au (∥ b)", "relative_intensity": 1, "raman_active": false, "kinetic_energy": "H 98%", "motion": "turns H₂O groups"}, {"frequency_cm-1": 701, "symmetry": "Bu (⊥ b)", "relative_intensity": 1, "raman_active": false, "kinetic_energy": "H 96%", "motion": "turns H₂O groups"}, {"frequency_cm-1": 704, "symmetry": "Ag", "relative_intensity": null, "raman_active": true, "kinetic_energy": "H 96%", "motion": "turns H₂O groups"}, {"frequency_cm-1": 707, "symmetry": "Bg", "relative_intensity": null, "raman_active": true, "kinetic_energy": "H 94%", "motion": "turns H₂O groups"}, {"frequency_cm-1": 730, "symmetry": "Au (∥ b)", "relative_intensity": 2, "raman_active": false, "kinetic_energy": "H 97%", "motion": "turns H₂O groups"}, {"frequency_cm-1": 734, "symmetry": "Bu (⊥ b)", "relative_intensity": 1, "raman_active": false, "kinetic_energy": "H 94%", "motion": "turns H₂O groups"}, {"frequency_cm-1": 735, "symmetry": "Ag", "relative_intensity": null, "raman_active": true, "kinetic_energy": "H 97%", "motion": "turns H₂O groups"}, {"frequency_cm-1": 736, "symmetry": "Bg", "relative_intensity": null, "raman_active": true, "kinetic_energy": "H 97%", "motion": "turns H₂O groups"}, {"frequency_cm-1": 1602, "symmetry": "Au (∥ b)", "relative_intensity": 0, "raman_active": false, "kinetic_energy": "H 93%", "motion": "bends H₂O groups"}, {"frequency_cm-1": 1603, "symmetry": "Bu (⊥ b)", "relative_intensity": 1, "raman_active": false, "kinetic_energy": "H 93%", "motion": "bends H₂O groups"}, {"frequency_cm-1": 1626, "symmetry": "Ag", "relative_intensity": null, "raman_active": true, "kinetic_energy": "H 93%", "motion": "bends H₂O groups"}, {"frequency_cm-1": 1626, "symmetry": "Bg", "relative_intensity": null, "raman_active": true, "kinetic_energy": "H 93%", "motion": "bends H₂O groups"}, {"frequency_cm-1": 1639, "symmetry": "Au (∥ b)", "relative_intensity": 0, "raman_active": false, "kinetic_energy": "H 93%", "motion": "bends H₂O groups"}, {"frequency_cm-1": 1640, "symmetry": "Bu (⊥ b)", "relative_intensity": 2, "raman_active": false, "kinetic_energy": "H 93%", "motion": "bends H₂O groups"}, {"frequency_cm-1": 1654, "symmetry": "Ag", "relative_intensity": null, "raman_active": true, "kinetic_energy": "H 93%", "motion": "bends H₂O groups"}, {"frequency_cm-1": 1655, "symmetry": "Bg", "relative_intensity": null, "raman_active": true, "kinetic_energy": "H 93%", "motion": "bends H₂O groups"}, {"frequency_cm-1": 3362, "symmetry": "Ag", "relative_intensity": null, "raman_active": true, "kinetic_energy": "H 94%", "motion": "stretches O–H"}, {"frequency_cm-1": 3364, "symmetry": "Au (∥ b)", "relative_intensity": 9, "raman_active": false, "kinetic_energy": "H 94%", "motion": "stretches O–H"}, {"frequency_cm-1": 3365, "symmetry": "Bg", "relative_intensity": null, "raman_active": true, "kinetic_energy": "H 94%", "motion": "stretches O–H"}, {"frequency_cm-1": 3365, "symmetry": "Bu (⊥ b)", "relative_intensity": 72, "raman_active": false, "kinetic_energy": "H 94%", "motion": "stretches O–H"}, {"frequency_cm-1": 3425, "symmetry": "Au (∥ b)", "relative_intensity": 4, "raman_active": false, "kinetic_energy": "H 96%", "motion": "stretches O–H symmetrically"}, {"frequency_cm-1": 3425, "symmetry": "Bu (⊥ b)", "relative_intensity": 21, "raman_active": false, "kinetic_energy": "H 96%", "motion": "stretches O–H symmetrically"}, {"frequency_cm-1": 3437, "symmetry": "Ag", "relative_intensity": null, "raman_active": true, "kinetic_energy": "H 95%", "motion": "stretches O–H"}, {"frequency_cm-1": 3441, "symmetry": "Bg", "relative_intensity": null, "raman_active": true, "kinetic_energy": "H 95%", "motion": "stretches O–H"}, {"frequency_cm-1": 3471, "symmetry": "Ag", "relative_intensity": null, "raman_active": true, "kinetic_energy": "H 93%", "motion": "stretches O–H antisymmetrically"}, {"frequency_cm-1": 3472, "symmetry": "Bg", "relative_intensity": null, "raman_active": true, "kinetic_energy": "H 93%", "motion": "stretches O–H antisymmetrically"}, {"frequency_cm-1": 3491, "symmetry": "Bu (⊥ b)", "relative_intensity": 100, "raman_active": false, "kinetic_energy": "H 92%", "motion": "stretches O–H antisymmetrically"}, {"frequency_cm-1": 3492, "symmetry": "Au (∥ b)", "relative_intensity": 2, "raman_active": false, "kinetic_energy": "H 92%", "motion": "stretches O–H antisymmetrically"}, {"frequency_cm-1": 3597, "symmetry": "Au (∥ b)", "relative_intensity": 2, "raman_active": false, "kinetic_energy": "H 94%", "motion": "stretches O–H"}, {"frequency_cm-1": 3597, "symmetry": "Ag", "relative_intensity": null, "raman_active": true, "kinetic_energy": "H 94%", "motion": "stretches O–H"}, {"frequency_cm-1": 3598, "symmetry": "Bu (⊥ b)", "relative_intensity": 43, "raman_active": false, "kinetic_energy": "H 94%", "motion": "stretches O–H"}, {"frequency_cm-1": 3599, "symmetry": "Bg", "relative_intensity": null, "raman_active": true, "kinetic_energy": "H 94%", "motion": "stretches O–H"}]}, "ground_state": {"method": "r²SCAN", "program": "dft", "energy_above_hull_meV_per_atom": 7, "magnetic_order": "none"}, "notes_on_the_results": {"notes": ["The Born charges, as means over directions and each element's atoms, are 1.23 for K, 0.56 for H, 2.06 for P, −1.19 for O and −1.46 for S. A line's dipole needn't follow from the mean Born charges, since their principal values run from 0.15 to 1.40 for H, from 1.45 to 2.41 for P, from −1.79 to −0.84 for O and from −2.56 to −0.85 for S."]}, "run_times": {"this_property": ["r²SCAN DFPT Γ-point phonons, permittivity and Born charges with their ground state (48 atoms, 12 k-points, further k-points of its own for the field's response): 2.1 min on 16 vCPUs (Intel Xeon)."]}}